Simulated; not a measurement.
{"formula": "Ta3Ru2", "space_group": "P4/mmm", "property": "electron–phonon coupling and superconductivity", "method": {"name": "An attempt at harmonic phonons and their coupling to the electrons by linear response in r²SCAN, without spin–orbit coupling", "program": "dft", "known_error": "In our tests, several metals that have been made had an imaginary phonon in PBEsol, and of the 48 that didn't, three had one in r²SCAN."}, "notes": ["The run wasn't on the structure given, but on the one to which it relaxes again in r²SCAN without moments.", "The remaining notes are on the crystal's structure and ground state.", "The magnetic orders were compared without spin–orbit coupling, which is strong on Ru, and can change which is lowest."], "caution": "The crystal's structure or ground state is in some doubt; see the notes after the results.", "values": {"electron_phonon_coupling_lambda": null, "superconducting_temperature_K": null}, "structure": {"cell": {"a": 3.198, "c": 15.823}, "sites": [["Ta", "1a", 0, 0, 0], ["Ta", "1d", 0.5, 0.5, 0.5], ["Ta", "2g", 0, 0, 0.1955], ["Ta", "2g", 0, 0, 0.3957], ["Ru", "2h", 0.5, 0.5, 0.0981], ["Ru", "2h", 0.5, 0.5, 0.2916]], "relaxed_in": "r²SCAN", "starting_structure": "a calculated one from the Materials Project"}, "ground_state": {"method": "r²SCAN", "program": "dft", "energy_above_hull_meV_per_atom": 62, "magnetic_order": "ferromagnetic", "kind_of_order_is_decided_in_this_method": false}, "notes_on_the_results": {"notes": ["No value is given. The ground state has moments, which a run in PBEsol didn't keep, and this calculation is of the crystal without them.", "In r²SCAN it has an imaginary harmonic phonon, of 14.8i meV at q = (0.5, 0.25, 0) in the reciprocal axes of the cell that is given. The crystal may distort, or be held by its atoms' own motion, or the functional may be wrong. In that phonon, Ru has 92% of the atoms' mean square displacement. That displacement is 99% in the plane of a and b. Of the mean square motion between Ru and its nearest neighbours (Ta), 22% is along the bonds and the rest across them.", "The remaining notes are on the crystal's structure and ground state.", "Learned potentials relaxed some other structures of this formula and put them higher, and DFT didn't calculate them, so one may still be lower.", "The magnetic order is undecided, since the lowest states are too close to rank with confidence. DFT often gives a metal weak moments that the real one lacks, so this one's may not be real."]}, "run_times": {"this_property": ["r²SCAN single point, 2 runs (10 atoms): 10 s (50 k-points) and 23 s (512 k-points) on 4 vCPUs (Intel Xeon).", "r²SCAN relaxation (10 atoms, 256 k-points, 4 steps): 6 s on 16 vCPUs (Intel Xeon).", "r²SCAN DFPT electron–phonon coupling with its ground state, Boltzmann resistivity and Eliashberg equations, stopped early after an imaginary phonon (10 atoms, 432 k-points, 16-point q-mesh): 6.2 min on 60 vCPUs (Intel Xeon).", "Together these used 6.2 vCPU-hours."]}}